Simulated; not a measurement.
{"material": "amorphous SiO₂/largely crystalline HfO₂ with an oxide layer of 50% Ce and 50% Yb, at 3.6×10¹⁴ cations/cm²", "family": "thinner and thicker dipole layers between amorphous silica and largely crystalline hafnia", "design": {"dopant": "Ce", "codopant": "Yb", "share": 50, "cations": 4}, "added_cations_1e14_per_cm2": {"Ce": 1.81, "Yb": 1.81}, "method": "Learned potentials made this structure. NEP89 quenched the two films, and PET-MAD relaxed them, and then, with every mass set to 25 u, melted the middle of the stack at 5000 K, held it at 3200 K for 4.5 ps, cooled it to 1400 K in 9 ps and then to 100 K, and relaxed it. r²SCAN in VASP at 420 eV (PAW, Γ point, dipole correction) then relaxed it for up to 12 steps, towards 0.12 eV/Å. Atoms tagged 0 stayed where the potentials put them, and those tagged 2 moved as one body. A threshold shift is the vacuum step of a blank, which is the same stack with a layer of HfO₂, less this stack's. The learned potential is poor for open 4f shells, so it melted Lu in place of Yb, and only the DFT relaxation tells the two apart. There Yb is trivalent, with its 4f electrons held in the core, so their levels are left out of the gap. Our DFT code has no PAW file of Eu, Gd or Yb with 4f in the core, so VASP calculated these cells. The undoped ones are our DFT code's. The blank's layer has as many cations as this one. What HSE06 adds to the blank is taken from a blank with eight. No cell was tested for whether bonds still join the silica to the hafnia.", "check_against_measurements": "At this dose the method failed its check. With La, Al and Y, mean shifts from the blank were 0.165 V off, where predicting no shift gives 0.166, though the three came out in the measured order. From the stack with no layer, which wasn't the check's zero, they were 0.05 V off. The measured values were interpolated or scaled from other doses, and the other elements and quantities are unchecked at this one. No measured shift was compared for Ce. No measured shift was compared for Yb.", "limits": "There is no silicon channel, gate metal or fixed charge, and the layer was put at the interface by hand. The potentials have no explicit long-range electrostatics. PET-MAD's energies favour large dipoles more than r²SCAN's do, so it probably exaggerates differences between layers. The slab's free faces can set its gap. The melt's height is fixed by an assumed volume for each oxide, which the added thickness mostly repeats.", "note": "This is one small glass. Its step scatters from glass to glass by 0.6 to 1.2 V, depending on the layer, so only the mean of many is a prediction. A state's shares are of its weight inside VASP's PAW spheres, and another division would give other shares.", "zero_of_the_shifts": "The blank only adds HfO₂ to HfO₂, which should shift nothing, yet its vacuum step lies 0.21 ± 0.05 V from that of the stack with no layer, for an unknown cause. So the zero of these shifts is unsure by about that much, and those from the blank were mostly more negative than the measured ones.", "threshold_shift_of_all_cells_V": {"mean": -0.228, "standard_error": 0.074, "cells": 122, "mean_from_the_stack_with_no_layer": -0.015}, "r2SCAN": {"vacuum_step_hafnia_less_silica_eV": -1.167, "slab_gap_eV": 1.22, "highest_filled_state_shares": {"Si": 0.0, "O": 0.93, "Hf": 0.07, "Ce": 0.0, "Yb": 0.0}, "lowest_empty_state_shares": {"Si": 0.0, "O": 0.02, "Hf": 0.0, "Ce": 0.98, "Yb": 0.0}, "threshold_shift_V": 0.236, "largest_force_left_eV_per_angstrom": 0.081, "dopants": {"Ce": {"effective_coordination_number": 3.52, "oxygen_bond_angstrom": 2.124, "share_of_its_oxygens_on_Si": 0.5, "share_of_its_oxygens_on_Hf": 0.5}, "Yb": {"effective_coordination_number": 4.58, "oxygen_bond_angstrom": 2.184, "share_of_its_oxygens_on_Si": 0.7, "share_of_its_oxygens_on_Hf": 0.5}}, "Si_O_Si_bridges": 38, "oxygens_on_one_Si": 20, "O_O_bonds": 0}, "structure_from_the_learned_potentials": {"cell_angstrom": [10.5, 10.5, 28.0], "elements": "Si O Si O O Si Si O Si O O O O Si O Si O O O O Si O Si O O Si Si Si O O O O Si O O Si O O O Si O O O Si O Si O O O O O O O Si Si O O O O O O O Si Si Si O Si O O Si O O O Hf O O O Hf Hf O Hf O O O O O O O O O O Hf O O O Hf O O O Hf O O O O O Hf O O O Hf O Hf O Hf Hf O Hf O O O O O Hf Hf O Hf Hf O O O Hf O Hf Hf O O Hf O O O Hf O Hf Hf O Ce O O Yb O O Yb O Ce O", "tags": "00001100011011111111101000011110101011010100110101001100111000000000110012211121221212212221111111212211222122122122121112221111221221122122211111111111111", "positions_angstrom": [[4.75, 7.036, 8.794], [2.42, 5.132, 6.048], [0.911, 1.338, 6.313], [9.968, 1.146, 5.544], [0.634, 3.47, 16.398], [7.023, 5.378, 9.407], [4.015, 5.354, 6.426], [6.361, 6.863, 9.004], [9.177, 10.267, 5.977], [10.397, 8.102, 10.276], [3.821, 9.931, 11.453], [8.077, 5.046, 8.147], [9.33, 4.527, 12.761], [3.939, 1.128, 11.185], [5.689, 4.636, 9.988], [10.2, 8.163, 11.914], [2.784, 4.512, 10.615], [0.033, 9.466, 12.823], [4.516, 1.073, 9.662], [1.388, 6.258, 9.134], [1.567, 4.681, 9.544], [4.184, 5.686, 8.035], [3.149, 8.585, 10.709], [8.884, 2.545, 8.259], [4.571, 6.675, 5.638], [6.017, 2.934, 6.401], [1.333, 4.062, 6.642], [8.271, 1.004, 10.885], [2.589, 7.94, 12.048], [5.332, 6.614, 12.744], [2.173, 8.841, 9.471], [9.097, 10.41, 7.617], [1.643, 6.327, 13.695], [2.568, 8.235, 5.657], [5.056, 1.685, 12.256], [8.727, 3.839, 7.286], [2.298, 4.963, 13.173], [7.068, 1.098, 9.828], [7.56, 3.459, 6.196], [9.881, 3.121, 15.468], [10.188, 4.301, 6.648], [6.684, 3.704, 12.701], [1.618, 2.688, 5.807], [0.97, 7.788, 9.01], [6.814, 5.915, 16.91], [4.607, 3.654, 15.986], [4.386, 8.223, 7.734], [9.635, 0.685, 10.04], [6.209, 0.022, 7.653], [7.887, 10.424, 11.995], [0.701, 8.116, 7.475], [10.209, 9.089, 5.456], [0.336, 4.048, 10.352], [5.857, 2.45, 13.466], [6.171, 10.5, 6.023], [0.667, 1.459, 7.913], [7.974, 5.131, 10.729], [10.42, 2.233, 14.184], [4.192, 7.415, 10.246], [5.818, 1.536, 5.561], [7.659, 10.104, 5.447], [1.819, 3.884, 8.163], [4.148, 8.184, 6.111], [5.887, 1.155, 8.762], [1.2, 8.951, 6.171], [4.926, 4.071, 6.008], [9.696, 1.158, 8.503], [5.078, 9.391, 5.521], [6.676, 1.432, 14.384], [8.125, 3.971, 11.855], [1.77, 10.483, 6.183], [5.759, 2.565, 7.972], [2.234, 8.824, 16.693], [4.418, 2.38, 22.129], [0.417, 9.384, 20.541], [8.219, 7.398, 15.122], [2.283, 10.431, 14.134], [3.17, 7.119, 16.482], [7.084, 7.63, 21.026], [0.766, 0.668, 16.492], [4.42, 5.879, 22.128], [3.274, 0.631, 22.551], [7.014, 4.142, 18.902], [5.716, 7.629, 22.498], [4.425, 5.226, 16.319], [0.42, 5.882, 20.54], [5.668, 9.383, 20.542], [9.278, 5.8, 17.745], [0.465, 4.13, 22.495], [8.194, 2.38, 20.737], [8.196, 5.881, 20.735], [5.193, 2.264, 18.535], [6.92, 7.668, 18.897], [8.808, 2.448, 16.565], [4.417, 4.107, 18.805], [8.079, 7.696, 17.161], [4.495, 7.568, 17.98], [4.308, 0.479, 18.267], [8.524, 4.131, 22.548], [0.666, 5.767, 18.444], [5.665, 2.382, 20.542], [3.276, 7.631, 22.55], [5.33, 9.258, 14.052], [1.461, 7.603, 18.934], [0.414, 2.379, 20.538], [9.669, 2.379, 22.125], [3.273, 4.131, 22.553], [2.8, 7.297, 14.42], [5.715, 4.129, 22.498], [9.672, 9.38, 22.129], [8.87, 10.302, 15.033], [9.669, 5.879, 22.126], [0.468, 0.632, 22.497], [9.3, 6.153, 13.945], [1.832, 4.131, 21.024], [2.946, 9.381, 20.738], [5.554, 9.44, 18.435], [5.668, 5.88, 20.541], [6.789, 0.769, 18.672], [1.619, 0.708, 18.883], [1.485, 3.965, 18.87], [8.526, 0.632, 22.553], [4.42, 9.381, 22.127], [7.082, 0.631, 21.027], [6.752, 9.288, 16.789], [0.959, 9.448, 18.068], [3.47, 9.068, 13.518], [0.522, 6.119, 14.855], [2.943, 2.381, 20.74], [2.947, 5.88, 20.738], [7.964, 4.353, 17.175], [5.716, 0.632, 22.5], [1.832, 0.63, 21.023], [5.435, 5.736, 18.442], [9.657, 8.775, 17.595], [8.194, 9.381, 20.744], [1.834, 7.63, 21.024], [3.518, 2.661, 16.751], [8.525, 7.628, 22.552], [0.467, 7.632, 22.496], [7.082, 4.13, 21.024], [1.91, 5.855, 16.982], [0.338, 0.253, 14.546], [1.709, 2.3, 17.599], [2.544, 1.807, 11.506], [4.566, 5.196, 11.819], [0.485, 6.835, 12.588], [6.028, 3.014, 16.7], [7.449, 0.846, 16.289], [8.716, 7.635, 12.463], [4.774, 3.332, 14.379], [1.255, 3.393, 12.055], [8.918, 4.454, 15.238], [7.441, 9.203, 13.681], [8.563, 2.475, 11.47]]}, "structure_after_r2SCAN": {"cell_angstrom": [10.5, 10.5, 28.0], "elements": "Si O Si O O Si Si O Si O O O O Si O Si O O O O Si O Si O O Si Si Si O O O O Si O O Si O O O Si O O O Si O Si O O O O O O O Si Si O O O O O O O Si Si Si O Si O O Si O O O Hf O O O Hf Hf O Hf O O O O O O O O O O Hf O O O Hf O O O Hf O O O O O Hf O O O Hf O Hf O Hf Hf O Hf O O O O O Hf Hf O Hf Hf O O O Hf O Hf Hf O O Hf O O O Hf O Hf Hf O Ce O O Yb O O Yb O Ce O", "tags": "00001100011011111111101000011110101011010100110101001100111000000000110012211121221212212221111111212211222122122122121112221111221221122122211111111111111", "positions_angstrom": [[4.75, 7.036, 8.794], [2.42, 5.132, 6.048], [0.911, 1.338, 6.313], [9.968, 1.146, 5.544], [0.74, 3.335, 16.252], [7.032, 5.377, 9.403], [4.015, 5.354, 6.426], [6.361, 6.863, 9.004], [9.177, 10.267, 5.977], [10.356, 8.081, 10.219], [3.836, 9.921, 11.465], [8.077, 5.046, 8.147], [9.435, 4.456, 12.673], [3.957, 1.109, 11.163], [5.702, 4.631, 9.984], [10.204, 8.088, 11.851], [2.8, 4.535, 10.63], [0.047, 9.376, 12.772], [4.508, 1.035, 9.635], [1.417, 6.264, 9.141], [1.596, 4.686, 9.544], [4.184, 5.686, 8.035], [3.154, 8.576, 10.726], [8.884, 2.545, 8.259], [4.571, 6.675, 5.638], [6.017, 2.934, 6.401], [1.333, 4.062, 6.642], [8.274, 0.93, 10.867], [2.608, 7.928, 12.073], [5.446, 6.626, 12.693], [2.16, 8.842, 9.505], [9.097, 10.41, 7.617], [1.694, 6.334, 13.632], [2.568, 8.235, 5.657], [5.113, 1.682, 12.178], [8.727, 3.839, 7.286], [2.313, 4.928, 13.184], [7.067, 1.091, 9.826], [7.56, 3.459, 6.196], [9.968, 3.025, 15.333], [10.188, 4.301, 6.648], [6.766, 3.677, 12.685], [1.618, 2.688, 5.807], [0.97, 7.788, 9.01], [6.956, 5.796, 16.776], [4.689, 3.555, 15.913], [4.386, 8.223, 7.734], [9.645, 0.644, 10.026], [6.209, 0.022, 7.653], [7.902, 10.303, 11.936], [0.701, 8.116, 7.475], [10.209, 9.089, 5.456], [0.362, 4.025, 10.326], [5.925, 2.407, 13.398], [6.171, 10.5, 6.023], [0.667, 1.459, 7.913], [8.002, 5.079, 10.704], [10.471, 2.131, 14.047], [4.192, 7.417, 10.244], [5.818, 1.536, 5.561], [7.659, 10.104, 5.447], [1.819, 3.884, 8.163], [4.148, 8.184, 6.111], [5.887, 1.155, 8.762], [1.2, 8.951, 6.171], [4.926, 4.071, 6.008], [9.696, 1.158, 8.503], [5.078, 9.391, 5.521], [6.731, 1.363, 14.293], [8.19, 3.908, 11.808], [1.77, 10.483, 6.183], [5.759, 2.565, 7.972], [2.438, 8.756, 16.57], [4.607, 2.247, 21.955], [0.606, 9.25, 20.366], [8.254, 7.316, 14.996], [2.278, 10.412, 14.054], [3.301, 7.003, 16.407], [7.273, 7.496, 20.852], [0.795, 0.529, 16.392], [4.609, 5.745, 21.954], [3.464, 0.497, 22.376], [7.17, 4.019, 18.756], [5.906, 7.495, 22.324], [4.551, 5.135, 16.257], [0.609, 5.749, 20.366], [5.857, 9.249, 20.368], [9.422, 5.679, 17.611], [0.654, 3.996, 22.321], [8.383, 2.246, 20.563], [8.385, 5.747, 20.561], [5.322, 2.126, 18.411], [7.1, 7.548, 18.749], [8.887, 2.35, 16.406], [4.576, 3.972, 18.681], [8.218, 7.582, 17.029], [4.652, 7.437, 17.886], [4.477, 0.33, 18.102], [8.713, 3.997, 22.374], [0.813, 5.657, 18.276], [5.854, 2.248, 20.368], [3.465, 7.498, 22.376], [5.353, 9.239, 14.06], [1.659, 7.467, 18.757], [0.604, 2.246, 20.363], [9.858, 2.246, 21.951], [3.462, 3.997, 22.379], [2.889, 7.247, 14.371], [5.904, 3.996, 22.324], [9.861, 9.246, 21.954], [8.878, 10.204, 14.914], [9.858, 5.746, 21.951], [0.657, 0.498, 22.323], [9.358, 6.085, 13.846], [2.022, 3.997, 20.85], [3.135, 9.248, 20.564], [5.692, 9.294, 18.289], [5.857, 5.746, 20.367], [6.936, 0.649, 18.516], [1.804, 0.572, 18.723], [1.625, 3.859, 18.707], [8.715, 0.499, 22.378], [4.609, 9.247, 21.953], [7.272, 0.497, 20.853], [6.894, 9.161, 16.657], [1.117, 9.332, 17.91], [3.494, 9.058, 13.531], [0.541, 6.234, 14.785], [3.132, 2.248, 20.565], [3.136, 5.746, 20.564], [8.105, 4.262, 17.049], [5.905, 0.498, 22.325], [2.021, 0.496, 20.849], [5.583, 5.6, 18.301], [9.835, 8.599, 17.427], [8.384, 9.247, 20.57], [2.023, 7.497, 20.85], [3.591, 2.559, 16.652], [8.715, 7.494, 22.378], [0.656, 7.498, 22.322], [7.271, 3.997, 20.85], [2.016, 5.726, 16.785], [0.337, 0.162, 14.452], [1.792, 2.186, 17.48], [2.579, 1.816, 11.496], [4.61, 5.177, 11.826], [0.526, 6.758, 12.478], [6.113, 2.896, 16.589], [7.496, 0.765, 16.201], [8.73, 7.535, 12.386], [4.83, 3.281, 14.297], [1.256, 3.381, 12.047], [9.049, 4.386, 15.123], [7.435, 9.063, 13.618], [8.584, 2.389, 11.478]]}, "run_times": ["melt and quench of 2 cells with the learned potential PET-MAD, 64 runs (155 atoms): 1,972 to 4,486 s each on 4 vCPUs (AMD EPYC, Intel Xeon).", "r²SCAN relaxation in VASP, 128 runs (155 atoms): 1,279 to 12,850 s each on 16 vCPUs (AMD EPYC, Intel Xeon).", "HSE06 single point in VASP, 4 runs (155 atoms): 1,274 to 2,523 s each on 16 vCPUs (AMD EPYC, Intel Xeon)."]}